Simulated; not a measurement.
{"formula": "FeAs", "space_group": "Pnma", "property": "surface energy and work function", "of": {"face": "(0 0 1)", "termination": "As, with Fe at 0.79 Å beneath it as cut"}, "method": {"name": "r²SCAN on a slab", "program": "dft", "known_error": "In our r²SCAN tests on four faces of Fe and Ni, work functions were 0.25 to 1.0 eV too low, and Fe's mean surface energy matched measurement; other magnets' are untested."}, "notes": ["Those differ slightly, which adds to the error of any difference between the runs, and can by itself fail a check.", "The slab was started in the crystal's magnetic order, and no other was tried at the face.", "The surface stress is rough: in our test on one face of a metal, it went from 0.8 to 1.9 N/m with the mesh and the thickness.", "The moments are sizes, for each element's outermost atoms, however deep those lie. Each is within a sphere whose radius is about 0.4 of its atom's shortest bond, so a change in that bond at the face changes the value by that alone.", "The cut breaks 21.7 Fe–As (2.36 to 2.51 Å) and 10.8 Fe–Fe (2.99 Å) bonds per nm², for the two new faces together.", "The slab is bare and stoichiometric. A learned potential (PET-OMat) chose its cut and starting positions, from which r²SCAN relaxed it. A reconstruction may have been missed, and no other thickness was tried.", "The remaining notes are on the crystal's structure and ground state.", "r²SCAN can give a metal moments that are too large, or that the real one lacks, and can choose the wrong order."], "structure": {"cell": {"a": 5.531, "b": 3.336, "c": 6.076}, "sites": [["Fe", "4c", 0.0042, 0.25, 0.2044], ["As", "4c", 0.2065, 0.25, 0.5744]], "relaxed_in": "r²SCAN", "starting_structure": "a measured one from the Crystallography Open Database", "slab": {"atoms": 32, "thickness_A": 12.2, "surface_cell": {"a": 5.53, "b": 6.67, "gamma": 90.0}}}, "values": {"surface_energy_J_per_m2": 1.26, "work_function_eV": 5.09, "tensile_surface_stress_averaged_over_directions_N_per_m": -0.2, "outer_atoms_move_out_from_slab_middle_A": {"As": 0.18}, "moment_within_spheres_of_topmost_atoms_μB": {"Fe": 2.79}, "their_moment_within_spheres_in_the_crystal_μB": {"Fe": 2.02}}, "ground_state": {"method": "r²SCAN", "program": "dft", "energy_above_hull_meV_per_atom": 0, "magnetic_order": "antiferromagnetic"}, "run_times": {"this_property": ["The learned potential PET-OMat, first guess at the structure, which DFT may not use (8 atoms): 10 s on 4 vCPUs (AMD EPYC).", "The learned potential PET-OMat, screening and relaxations of candidate slabs, 3 runs (at most 96 atoms): from 27 s (1 face) to 3.5 min (13 faces) on 16 vCPUs (AMD EPYC), summing to 4.7 min.", "r²SCAN relaxation in a fixed cell (24 atoms, 55 k-points, spin-polarised, cell with vacuum, 5 steps): 7 s on one H100 GPU.", "r²SCAN relaxation in a fixed cell, 3 runs (spin-polarised, cell with vacuum): from 81 s (16 atoms, 66 k-points, 5 steps) to 11 min (32 atoms, 42 k-points, 12 steps) on 16 vCPUs (AMD EPYC), summing to 15 min.", "r²SCAN single point, 2 runs (spin-polarised): 6 s (16 atoms, 990 k-points) and 8 s (24 atoms, 119 k-points, cell with vacuum) on one H100 GPU.", "r²SCAN single point, 5 runs (spin-polarised): from 49 s (8 atoms, 1,836 k-points) to 4.6 min (32 atoms, 90 k-points, cell with vacuum) on 16 vCPUs (AMD EPYC), summing to 12 min.", "r²SCAN single point (8 atoms, 1,904 k-points, spin-polarised): 12 min on 4 vCPUs (AMD EPYC 9R45).", "Together these used 9.3 vCPU-hours and 22 s of an H100.", "These runs were for 4 cuts of its faces together."]}}